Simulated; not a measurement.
{"formula": "Ba3Ca2Si2N6", "space_group": "C2/c", "property": "surface energy and band edges", "of": {"face": "(1 1 0)", "termination": "N, with Ba at 0.18 Å beneath it as cut"}, "method": {"name": "r²SCAN on a slab, with HSE06 for the band edges that are marked so", "program": "dft", "known_error": "In our tests on ten faces, ionisation energies were on average 0.4 eV off in HSE06 and 0.8 in r²SCAN, and up to 1.1 and 1.7 too low (MgO), and seven faces' affinities 0.3 and 0.4 eV off on average, and up to 0.9 and 1.2; the surface energy is untested."}, "notes": ["The band edges are the crystal's own, and leave out the face's states in the gap.", "The cut breaks 15.1 Ba–N (2.62 to 3.27 Å), 2.5 Ca–N (2.43 Å) and 2.5 Si–N (1.82 Å) bonds per nm², for the two new faces together.", "The slab is bare and stoichiometric. A learned potential (PET-OMat) chose its cut and starting positions, from which r²SCAN relaxed it, with its middle held. A reconstruction may have been missed.", "The remaining notes are on the crystal's structure and ground state.", "The gap in r²SCAN is typically 20 to 30% too narrow, by our tests."], "caution": "Some of these results are doubtful; see the notes after them.", "structure": {"cell": {"a": 10.06, "b": 6.833, "c": 13.288, "beta": 101.51}, "sites": [["Ba", "4e", 0, 0.0964, 0.25], ["Ba", "8f", 0.0599, 0.2373, 0.9923], ["Ca", "8f", 0.152, 0.4406, 0.7174], ["Si", "8f", 0.221, 0.3511, 0.4205], ["N", "8f", 0.0637, 0.4535, 0.3707], ["N", "8f", 0.1671, 0.1036, 0.6613], ["N", "8f", 0.2126, 0.0908, 0.4461]], "relaxed_in": "r²SCAN", "starting_structure": "a calculated one from the Materials Project", "slab": {"atoms": 78, "thickness_A": 16.8, "surface_cell": {"a": 6.08, "b": 13.29, "gamma": 80.5}}}, "values": {"surface_energy_J_per_m2": 0.83, "ionisation_energy_eV": 2.18, "electron_affinity_eV": 0.2, "ionisation_energy_hse06_eV": 2.56, "electron_affinity_hse06_eV": -0.08, "gap_at_face_eV": 1.12, "empty_surface_states_below_conduction_bottom_eV": 0.87, "tensile_surface_stress_averaged_over_directions_N_per_m": 0.7, "outer_atoms_move_out_from_slab_middle_A": {"N": -0.57}}, "ground_state": {"method": "r²SCAN", "program": "dft", "energy_above_hull_meV_per_atom": 0, "magnetic_order": "none"}, "notes_on_the_results": {"notes": ["The lowest of the face's empty states lies only 1.06 eV under the vacuum level, and so may reach well outside the face."]}, "run_times": {"this_property": ["The learned potential PET-OMat, first guess at the structure, which DFT may not use (26 atoms): 10 s on 4 vCPUs (Intel Xeon).", "The learned potential PET-OMat, screening and relaxations of candidate slabs, 4 runs: from 72 s (at most 128 atoms, 1 face) to 8.2 min (at most 200 atoms, 2 faces) on 16 vCPUs, summing to 20 min.", "r²SCAN relaxation in a fixed cell, 6 runs (cell with vacuum): from 14 s (26 atoms, 9 k-points, 8 steps) to 68 s (78 atoms, 8 k-points, 7 steps) on 16 vCPUs (AMD EPYC), summing to 3.8 min.", "r²SCAN single point, 8 runs: from 12 s (26 atoms, 16 k-points, cell with vacuum) to 50 s (78 atoms, 15 k-points, cell with vacuum) on 16 vCPUs (AMD EPYC), summing to 3.8 min.", "r²SCAN single point, 4 runs: from 20 s (26 atoms, 4 k-points, cell with vacuum) to 33 s (52 atoms, 2 k-points, cell with vacuum) on 4 vCPUs (AMD EPYC), summing to 1.7 min.", "r²SCAN single point with band energies, 3 runs (cell with vacuum): from 45 s (52 atoms, 16 k-points, bands at 20 k-points) to 2.0 min (78 atoms, 8 k-points, bands at 17 k-points) on 16 vCPUs (AMD EPYC), summing to 4.2 min.", "r²SCAN single point with band energies, 2 runs (26 atoms, bands at 1 k-point): 17 s (30 k-points) and 17 s (18 k-points) on 4 vCPUs (AMD EPYC).", "HSE06 single point with band energies (26 atoms, 30 k-points, bands at 2 k-points): 28 s on 16 vCPUs (AMD EPYC).", "HSE06 single point, 3 runs (cell with vacuum): from 2.9 min (26 atoms, 4 k-points) to 44 min (52 atoms, 6 k-points) on 16 vCPUs (AMD EPYC), summing to 57 min.", "Together these used 24 vCPU-hours.", "These runs were for 3 cuts of its faces together."]}}